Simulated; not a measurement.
{"formula": "TiTaNi4", "space_group": "P4/mmm", "property": "plasma frequency and Fermi velocity", "method": {"name": "r²SCAN", "program": "The DFT code and BoltzTraP2 26.3.1", "known_error": "In our tests on 28 metals, its plasma frequencies missed the measured ones by 13% in the median and were mostly too high, most of all in the magnets Fe and FeSn, at 1.7 and 2.6 times the measured."}, "notes": ["BoltzTraP2 interpolated the bands from 252 irreducible k-points. The sums over the Fermi surface are at 300 K, without spin–orbit coupling. The plasma frequency is Drude's, unscreened. All electrons are taken to have one mean free path λ, which isn't calculated. Correlations that make electrons heavier are left out."], "structure": {"cell": {"a": 3.104, "c": 7.83}, "sites": [["Ti", "1a", 0, 0, 0], ["Ta", "1d", 0.5, 0.5, 0.5], ["Ni", "2g", 0, 0, 0.333], ["Ni", "2h", 0.5, 0.5, 0.1638]], "relaxed_in": "r²SCAN", "starting_structure": "a calculated one from the Open Quantum Materials Database"}, "values": {"plasma_frequency_eV": 3.96, "rms_fermi_velocity_1e5_m_per_s": 4.48, "resistivity_times_mean_free_path_1e-16_ohm_m2": 14.9, "lowest_plasma_frequency_eV": 2.7, "highest_plasma_frequency_eV": 4.46, "resistivity_times_mean_free_path_along_best_axis_1e-16_ohm_m2": 11.7, "resistivity_times_mean_free_path_along_worst_axis_1e-16_ohm_m2": 32.9}, "ground_state": {"method": "r²SCAN", "program": "dft", "energy_above_hull_meV_per_atom": 56, "magnetic_order": "none"}, "notes_on_the_results": {"notes": ["The plasma frequency is 4.46 eV in the ab plane and 2.70 along c, with a root mean square of 3.96. On their own k-mesh, these sums have 0.38 states per eV and atom at the Fermi level.", "The resistivity times λ is 11.7 × 10⁻¹⁶ Ω m² in the ab plane and 32.9 along c, with a harmonic mean of 14.9."]}, "run_times": {"this_property": ["r²SCAN single point with band energies, 3 runs (6 atoms, 588 k-points): from 10 s (bands at 105 k-points) to 16 s (bands at 320 k-points) on 4 vCPUs (AMD EPYC), summing to 41 s.", "BoltzTraP2, band interpolation and Boltzmann transport, 2 runs (6 atoms, 4 bands): 3 s (105 irreducible k-points) and 4 s (252 irreducible k-points) on 4 vCPUs (AMD EPYC).", "Together these used 3.2 vCPU-minutes."]}}